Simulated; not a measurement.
{"formula": "Co2TaAl", "space_group": "Fm-3m", "property": "surface energy and work function", "of": {"face": "(1 0 0)", "termination": "half a plane of Co, with TaAl at 1.48 Å beneath it as cut"}, "method": {"name": "r²SCAN on a slab", "program": "dft", "known_error": "In our r²SCAN tests on four faces of Fe and Ni, work functions were 0.25 to 1.0 eV too low, and Fe's mean surface energy matched measurement; other magnets' are untested."}, "notes": ["The slab was started in the crystal's magnetic order, and no other was tried at the face.", "The surface stress is rough: in our test on one face of a metal, it went from 0.8 to 1.9 N/m with the mesh and the thickness.", "The moments are sizes, for each element's outermost atoms, however deep those lie. Each is within a sphere whose radius is about 0.4 of its atom's shortest bond, so a change in that bond at the face changes the value by that alone.", "The cut leaves half of one plane on each side, and a face that ends in a whole plane can have very different values.", "The cut breaks 22.8 Co–Al (2.56 Å), 22.8 Co–Co (2.96 Å), 22.8 Co–Ta (2.56 Å) and 11.4 Ta–Al (2.96 Å) bonds per nm², for the two new faces together.", "The slab is bare and stoichiometric. A learned potential (PET-OMat) chose its cut and starting positions, from which r²SCAN relaxed it. A reconstruction may have been missed, and no other thickness was tried.", "The values leave out spin–orbit coupling.", "The remaining notes are on the crystal's structure and ground state.", "r²SCAN can give a metal moments that are too large, or that the real one lacks, and can choose the wrong order."], "values": {"surface_energy_J_per_m2": 3.27, "work_function_eV": 4.18, "tensile_surface_stress_averaged_over_directions_N_per_m": 3.0, "outer_atoms_move_out_from_slab_middle_A": {"Co": -0.2}, "moment_within_spheres_of_topmost_atoms_μB": {"Co": 0.98}, "their_moment_within_spheres_in_the_crystal_μB": {"Co": 1.18}}, "structure": {"cell": {"a": 5.921}, "sites": [["Co", "8c", 0.25, 0.25, 0.25], ["Ta", "4a", 0, 0, 0], ["Al", "4b", 0.5, 0.5, 0.5]], "relaxed_in": "r²SCAN", "starting_structure": "a calculated one from the Materials Project", "slab": {"atoms": 32, "thickness_A": 11.8, "surface_cell": {"a": 5.92, "b": 5.92, "gamma": 90.0}}}, "ground_state": {"method": "r²SCAN", "program": "dft", "energy_above_hull_meV_per_atom": 0, "magnetic_order": "ferromagnetic"}, "notes_on_the_results": {"notes": ["Another cut of this face gives 3.23 J/m², as the mean of its two sides."]}, "run_times": {"this_property": ["The learned potential PET-OMat, first guess at the structure, which DFT may not use (4 atoms): 9 s on 4 vCPUs (Intel Xeon).", "The learned potential PET-OMat, screening and relaxations of candidate slabs, 3 runs (at most 96 atoms): from 21 s (1 face) to 75 s (7 faces) on 16 vCPUs (AMD EPYC), summing to 2.0 min.", "r²SCAN relaxation in a fixed cell (20 atoms, 63 k-points, spin-polarised, cell with vacuum, 5 steps): 69 s on 4 vCPUs (Intel Xeon 6975P-C).", "r²SCAN relaxation in a fixed cell, 4 runs (spin-polarised, cell with vacuum): from 24 s (12 atoms, 81 k-points, 6 steps) to 80 s (32 atoms, 49 k-points, 5 steps) on 16 vCPUs (AMD EPYC), summing to 3.1 min.", "r²SCAN single point, 5 runs (spin-polarised): from 43 s (4 atoms, 3,211 k-points) to 3.7 min (8 atoms, 1,976 k-points) on 4 vCPUs, summing to 8.7 min.", "r²SCAN single point, 5 runs (spin-polarised): from 24 s (8 atoms, 2,200 k-points) to 2.5 min (32 atoms, 100 k-points, cell with vacuum) on 16 vCPUs (AMD EPYC), summing to 4.8 min.", "Together these used 3.3 vCPU-hours.", "These runs were for 5 cuts of its faces together."]}}